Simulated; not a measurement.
{"series": "Guests making the same hops into vacancies of amorphous VN: hop 2, between sites of V", "what_changes": "the guest", "about": "These values are gathered from the members' own records, and the series may have further members that aren't given here. A pair of members is compared in the methods that have both. The methods disagree on it if two put it in opposite orders, each by more than any stated margin, and it's otherwise too close to tell if one is within that margin. Signs are counted likewise. A percentage is null where the mean size is within the margin. Agreement between methods doesn't show that they're right.", "quantities": [{"quantity": "the energy of putting the guest on that site, against both elements, in eV", "methods_and_checks": ["Plane-wave PAW DFT, on paths that a learned potential proposed, in cells of 100 to 120 atoms that learned potentials quenched. The other methods are single points on them, and PBEsol's and RPBE's are scaled to their own volumes. This sort of host hasn't been checked. In metallic glasses, changes between guests in the main method's mean activation over the host's own atom missed those in measured activation energies of diffusion by 105% of their size. Sites differ, and one guest's barriers in one host scatter by a median 60% of their mean."]}, {"quantity": "the guest's binding to the vacancy, positive where they attract, in eV", "methods_and_checks": ["Plane-wave PAW DFT, on paths that a learned potential proposed, in cells of 100 to 120 atoms that learned potentials quenched. The other methods are single points on them, and PBEsol's and RPBE's are scaled to their own volumes. This sort of host hasn't been checked. In metallic glasses, changes between guests in the main method's mean activation over the host's own atom missed those in measured activation energies of diffusion by 105% of their size. Sites differ, and one guest's barriers in one host scatter by a median 60% of their mean."], "members": [{"member": "Li"}, {"member": "Be"}, {"member": "B"}, {"member": "Na"}, {"member": "Mg"}, {"member": "Al"}, {"member": "Si"}, {"member": "P"}, {"member": "K"}, {"member": "Ti"}, {"member": "Cr"}, {"member": "Mn"}, {"member": "Fe"}, {"member": "Co"}, {"member": "Ni"}, {"member": "Cu"}, {"member": "Zn"}, {"member": "Ga"}, {"member": "Ge"}, {"member": "Y"}, {"member": "Zr"}, {"member": "Nb"}, {"member": "Mo"}, {"member": "Ru"}, {"member": "Rh"}, {"member": "Pd"}, {"member": "Ag"}, {"member": "In"}, {"member": "Sn"}, {"member": "Sb"}, {"member": "La"}, {"member": "Hf"}, {"member": "Ta"}, {"member": "W"}, {"member": "Re"}, {"member": "Ir"}, {"member": "Pt"}, {"member": "Au"}, {"member": "Bi"}]}, {"quantity": "the hop's barrier, in eV", "methods_and_checks": ["Plane-wave PAW DFT, on paths that a learned potential proposed, in cells of 100 to 120 atoms that learned potentials quenched. The other methods are single points on them, and PBEsol's and RPBE's are scaled to their own volumes. This sort of host hasn't been checked. In metallic glasses, changes between guests in the main method's mean activation over the host's own atom missed those in measured activation energies of diffusion by 105% of their size. Sites differ, and one guest's barriers in one host scatter by a median 60% of their mean."], "members": [{"member": "Li"}, {"member": "Be"}, {"member": "B"}, {"member": "Na"}, {"member": "Mg"}, {"member": "Al"}, {"member": "Si"}, {"member": "P"}, {"member": "K"}, {"member": "Ti"}, {"member": "V"}, {"member": "Cr"}, {"member": "Mn"}, {"member": "Fe"}, {"member": "Co"}, {"member": "Ni"}, {"member": "Cu"}, {"member": "Zn"}, {"member": "Ga"}, {"member": "Ge"}, {"member": "Y"}, {"member": "Zr"}, {"member": "Nb"}, {"member": "Mo"}, {"member": "Ru"}, {"member": "Rh"}, {"member": "Pd"}, {"member": "Ag"}, {"member": "In"}, {"member": "Sn"}, {"member": "Sb"}, {"member": "La"}, {"member": "Hf"}, {"member": "Ta"}, {"member": "W"}, {"member": "Re"}, {"member": "Ir"}, {"member": "Pt"}, {"member": "Au"}, {"member": "Bi"}]}, {"quantity": "the energy of forming the vacancy beside the guest and making the hop, over that for the host's own atom, in eV", "methods_and_checks": ["Plane-wave PAW DFT, on paths that a learned potential proposed, in cells of 100 to 120 atoms that learned potentials quenched. The other methods are single points on them, and PBEsol's and RPBE's are scaled to their own volumes. This sort of host hasn't been checked. In metallic glasses, changes between guests in the main method's mean activation over the host's own atom missed those in measured activation energies of diffusion by 105% of their size. Sites differ, and one guest's barriers in one host scatter by a median 60% of their mean."], "members": [{"member": "Li"}, {"member": "Be"}, {"member": "B"}, {"member": "Na"}, {"member": "Mg"}, {"member": "Al"}, {"member": "Si"}, {"member": "P"}, {"member": "K"}, {"member": "Ti"}, {"member": "Cr"}, {"member": "Mn"}, {"member": "Fe"}, {"member": "Co"}, {"member": "Ni"}, {"member": "Cu"}, {"member": "Zn"}, {"member": "Ga"}, {"member": "Ge"}, {"member": "Y"}, {"member": "Zr"}, {"member": "Nb"}, {"member": "Mo"}, {"member": "Ru"}, {"member": "Rh"}, {"member": "Pd"}, {"member": "Ag"}, {"member": "In"}, {"member": "Sn"}, {"member": "Sb"}, {"member": "La"}, {"member": "Hf"}, {"member": "Ta"}, {"member": "W"}, {"member": "Re"}, {"member": "Ir"}, {"member": "Pt"}, {"member": "Au"}, {"member": "Bi"}]}]}